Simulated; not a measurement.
{"series": "Au on Ga's site in different crystals, at a charge of 0, as a scatterer of heat", "what_changes": "the host, in order of its own conductivity", "about": "These values are gathered from the members' own records, and the series may have further members that aren't given here. A pair of members is compared in the methods that have both. The methods disagree on it if two put it in opposite orders, each by more than any stated margin, and it's otherwise too close to tell if one is within that margin. Signs are counted likewise. A percentage is null where the mean size is within the margin. Agreement between methods doesn't show that they're right.", "quantities": [{"quantity": "the thermal resistivity that 1e20 defects per cm³ add at 300 K, in m K/kW", "methods_and_checks": ["Each value is from VASP's force constants in that method, our T-matrix for one defect, and phono3py's Boltzmann equation, with our own sum over the three lowest branches. HSE06 and PBEsol take part of their force constants from r²SCAN, so the three aren't independent. Scattering by free carriers is left out, and for dopants that give them the measured added resistivity is typically four times r²SCAN's. For other impurities r²SCAN's is typically off by a factor of 1.6, either way. Both missed our pass mark of 1.5. Defects nearly always lower the conductivity, so the tally of signs says little here."], "members": [{"member": "β-Ga2O3", "note": "It's at 4i (0.3412, 0, 0.1853).", "r²SCAN": 13.9, "HSE06": 12.8, "PBEsol": 14.3}, {"member": "ordered InGaZnO4", "r²SCAN": 17.0, "HSE06": 16.0, "PBEsol": 18.3}, {"member": "GaAs", "note": "It's rough in r²SCAN and PBEsol, for a reason that its own record gives.", "r²SCAN": 33.2, "PBEsol": 32.2}], "agreement": {"all methods": {"on_each_member's_sign": {"agree": 3, "disagree": 0}, "on_each_pair's_order": {"agree": 3, "disagree": 0}}, "PBEsol against r²SCAN": {"on_each_member's_sign": {"agree": 3, "disagree": 0}, "on_each_pair's_order": {"agree": 3, "disagree": 0}, "mean_difference": 0.233, "mean_absolute_difference_as_percent_of_the_mean_size": 4.2, "mean_absolute_difference_in_changes_between_members_as_percent_of_their_mean_size": 11.9}, "HSE06 against r²SCAN": {"on_each_member's_sign": {"agree": 2, "disagree": 0}, "on_each_pair's_order": {"agree": 1, "disagree": 0}, "mean_difference": -1.05, "mean_absolute_difference_as_percent_of_the_mean_size": 6.8, "mean_absolute_difference_in_changes_between_members_as_percent_of_their_mean_size": 3.2}}}, {"quantity": "the fall in the conductivity, as a mean over directions, at 300 K with 1e20 defects per cm³, in per cent", "methods_and_checks": ["Each value is from VASP's force constants in that method, our T-matrix for one defect, and phono3py's Boltzmann equation, with our own sum over the three lowest branches. HSE06 and PBEsol take part of their force constants from r²SCAN, so the three aren't independent. Scattering by free carriers is left out, and for dopants that give them the measured added resistivity is typically four times r²SCAN's. For other impurities r²SCAN's is typically off by a factor of 1.6, either way. Both missed our pass mark of 1.5. Defects nearly always lower the conductivity, so the tally of signs says little here."], "members": [{"member": "β-Ga2O3", "note": "It's at 4i (0.3412, 0, 0.1853).", "r²SCAN": 20.9, "HSE06": 17.4, "PBEsol": 19.8}, {"member": "ordered InGaZnO4", "r²SCAN": 29.5, "HSE06": 29.0, "PBEsol": 30.0}, {"member": "GaAs", "note": "It's rough in r²SCAN and PBEsol, for a reason that its own record gives.", "r²SCAN": 58.9, "PBEsol": 54.3}], "agreement": {"margin": 1.0, "all methods": {"on_each_member's_sign": {"agree": 3, "disagree": 0}, "on_each_pair's_order": {"agree": 3, "disagree": 0}}, "PBEsol against r²SCAN": {"on_each_member's_sign": {"agree": 3, "disagree": 0}, "on_each_pair's_order": {"agree": 3, "disagree": 0}, "mean_difference": -1.73, "mean_absolute_difference_as_percent_of_the_mean_size": 5.7, "mean_absolute_difference_in_changes_between_members_as_percent_of_their_mean_size": 13.4}, "HSE06 against r²SCAN": {"on_each_member's_sign": {"agree": 2, "disagree": 0}, "on_each_pair's_order": {"agree": 1, "disagree": 0}, "mean_difference": -2.0, "mean_absolute_difference_as_percent_of_the_mean_size": 7.9, "mean_absolute_difference_in_changes_between_members_as_percent_of_their_mean_size": 34.9}}}, {"quantity": "the guest's mean stiffness against being moved alone, as a change in per cent from that of the atom that it replaces", "methods_and_checks": ["Each value is from VASP's force constants in that method, our T-matrix for one defect, and phono3py's Boltzmann equation, with our own sum over the three lowest branches. HSE06 and PBEsol take part of their force constants from r²SCAN, so the three aren't independent. Scattering by free carriers is left out, and for dopants that give them the measured added resistivity is typically four times r²SCAN's. For other impurities r²SCAN's is typically off by a factor of 1.6, either way. Both missed our pass mark of 1.5."], "members": [{"member": "β-Ga2O3", "note": "It's at 4i (0.3412, 0, 0.1853).", "r²SCAN": 75.0, "HSE06": 93.0, "PBEsol": 87.0}, {"member": "ordered InGaZnO4", "r²SCAN": 25.0, "HSE06": 37.0, "PBEsol": 32.0}, {"member": "GaAs", "note": "It's rough in r²SCAN and PBEsol, for a reason that its own record gives.", "r²SCAN": -33.0, "PBEsol": -24.0}], "agreement": {"margin": 2.0, "all methods": {"on_each_member's_sign": {"agree": 3, "disagree": 0}, "on_each_pair's_order": {"agree": 3, "disagree": 0}}, "PBEsol against r²SCAN": {"on_each_member's_sign": {"agree": 3, "disagree": 0}, "on_each_pair's_order": {"agree": 3, "disagree": 0}, "mean_difference": 9.33, "mean_absolute_difference_as_percent_of_the_mean_size": 21.1, "mean_absolute_difference_in_changes_between_members_as_percent_of_their_mean_size": 4.6}, "HSE06 against r²SCAN": {"on_each_member's_sign": {"agree": 2, "disagree": 0}, "on_each_pair's_order": {"agree": 1, "disagree": 0}, "mean_difference": 15.0, "mean_absolute_difference_as_percent_of_the_mean_size": 30.0, "mean_absolute_difference_in_changes_between_members_as_percent_of_their_mean_size": 12.0}}}]}